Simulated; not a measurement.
{"material": "amorphous Zn₀.₈Si₀.₂O₀.₈₇N₀.₂₂ on GaN", "family": "amorphous insulators on GaN and silicon carbide", "design": {"channel": "GaN", "host": "Zn", "guest": "Si", "share": 0.2, "nitrogen": 0.2}, "what": "one periodic stack of amorphous Zn₀.₈Si₀.₂O₀.₈₇N₀.₂₂ and GaN(0001), with two interfaces", "formula": "Ga120Zn56H18N136O69Si14", "method": "Quenched from the melt with the learned potential PET-MAD, and partly relaxed in r²SCAN with the channel's inner planes held. The barriers use this stack's line-up, HSE06 edges for the channel, and dielectric-dependent PBE0 edges for the vibrating glass. The channel is two mirrored halves, whose backs are capped with hydrogen and face each other across a gap.", "check_against_measurements": {"summary": "Barriers for holes were compared with 18 photoemission values from three groups, mostly of simple oxides on GaN. A change of insulator within one group's values was 0.63 eV off, against 1.03 eV for predicting no change, but among the metal oxides alone it was hardly better than predicting no change. Barriers for electrons failed the same check (1.6 eV off, no better than no change), and oxynitrides, the interface's own dipole and the other properties are unchecked.", "properties": {"barrier for holes": {"bar": "missed, with an error in a change of 0.63 eV, where 0.5 was allowed and predicting no change gives 1.03", "least_change_taken_as_resolved": "0.65 eV"}}, "failed": {"barrier for electrons": "an error in a change of 1.63 eV, against a bar of 0.50 and 1.60 for predicting no change"}}, "known_limit": "Against 12 measured cases on GaN and SiC, ten of this method's conduction edges were within about 0.8 eV, as often high as low. MgO's was about 3 eV too low, and that of an oxide of Al and Ti 1.5 eV too high. So a change in the barrier for electrons between insulators was no better than predicting none.", "caveats": ["By our own rule, a cell is partly crystallised if its cations' strongest Bragg peak is over half a perfect crystal's. Glassy ones have 0.15 to 0.4 of it, and some lie between.", "The hybrid's gaps of these glasses can miss those of real films by about 2 eV either way. Silica's is 9.9 eV against a measured 8.9 (Afanas'ev and Stesmans, 2000), and MgO's barriers on GaN are 2.3 eV for holes and 0.1 for electrons, against a measured 1.2 and 2.8 (Supardan and colleagues, 2019)."], "against_photoemission": "This very pair wasn't compared. In the check's ZnO on GaN, the barrier for holes is 0.71 eV below one group's measured value. Nitrogen moves the valence edge, and this design may miss by another amount.", "quench_ps": 14.1, "partly_crystallised": false, "strongest_bragg_peak_of_the_cations": 0.228, "barriers_ev": {"electrons": 0.724, "holes": -0.342}, "r2scan_gap_at_one_k_point_ev": 0.948, "largest_force_left_ev_angstrom": 0.063, "structure_from_learned_potential": {"lattice_angstrom": [[9.567, 5.524, 0.0], [-9.567, 5.524, 0.0], [0.0, 0.0, 49.051]], "sites_fractional": [["Ga", 0.9967, 0.4959, 0.5733], ["Ga", 0.1727, 0.8326, 0.5719], ["Ga", 0.0024, 0.0004, 0.5711], ["Ga", 0.167, 0.3358, 0.5712], ["Ga", 0.3334, 0.6614, 0.5697], ["Ga", 0.3307, 0.1661, 0.5704], ["Ga", 0.5048, 0.5012, 0.5705], ["Ga", 0.6725, 0.8337, 0.5728], ["Ga", 0.4994, 0.9938, 0.5727], ["Ga", 0.6621, 0.3301, 0.5734], ["Ga", 0.8356, 0.6677, 0.572], ["Ga", 0.8339, 0.167, 0.5718], ["N", 0.1662, 0.662, 0.5593], ["N", 0.3355, 0.9973, 0.5587], ["N", 0.164, 0.167, 0.5583], ["N", 0.3365, 0.4995, 0.5582], ["N", 0.5022, 0.8284, 0.5595], ["N", 0.4991, 0.3324, 0.5582], ["N", 0.6729, 0.67, 0.5583], ["N", 0.8352, 0.001, 0.5588], ["N", 0.6644, 0.1625, 0.5596], ["N", 0.8312, 0.4994, 0.5597], ["N", 0.0054, 0.8333, 0.5598], ["N", 0.9973, 0.3331, 0.5585], ["Ga", 0.1658, 0.6655, 0.519], ["Ga", 0.3339, 0.9995, 0.519], ["Ga", 0.1662, 0.1668, 0.5187], ["Ga", 0.3337, 0.4996, 0.5184], ["Ga", 0.501, 0.8333, 0.5191], ["Ga", 0.5005, 0.3332, 0.5189], ["Ga", 0.6679, 0.6676, 0.5188], ["Ga", 0.8334, 0.0004, 0.5191], ["Ga", 0.6663, 0.1664, 0.5196], ["Ga", 0.8327, 0.4996, 0.5196], ["Ga", 0.0007, 0.8332, 0.5192], ["Ga", 0.9993, 0.3333, 0.519], ["N", 0.0, 0.5, 0.506], ["N", 0.1667, 0.8333, 0.506], ["N", 0.0, 0.0, 0.506], ["N", 0.1667, 0.3333, 0.506], ["N", 0.3333, 0.6667, 0.506], ["N", 0.3333, 0.1667, 0.506], ["N", 0.5, 0.5, 0.506], ["N", 0.6667, 0.8333, 0.506], ["N", 0.5, 0.0, 0.506], ["N", 0.6667, 0.3333, 0.506], ["N", 0.8333, 0.6667, 0.506], ["N", 0.8333, 0.1667, 0.506], ["Ga", 0.0, 0.5, 0.4661], ["Ga", 0.1667, 0.8333, 0.4661], ["Ga", 0.0, 0.0, 0.4661], ["Ga", 0.1667, 0.3333, 0.4661], ["Ga", 0.3333, 0.6667, 0.4661], ["Ga", 0.3333, 0.1667, 0.4661], ["Ga", 0.5, 0.5, 0.4661], ["Ga", 0.6667, 0.8333, 0.4661], ["Ga", 0.5, 0.0, 0.4661], ["Ga", 0.6667, 0.3333, 0.4661], ["Ga", 0.8333, 0.6667, 0.4661], ["Ga", 0.8333, 0.1667, 0.4661], ["N", 0.1667, 0.6667, 0.4531], ["N", 0.3333, 1.0, 0.4531], ["N", 0.1667, 0.1667, 0.4531], ["N", 0.3333, 0.5, 0.4531], ["N", 0.5, 0.8333, 0.4531], ["N", 0.5, 0.3333, 0.4531], ["N", 0.6667, 0.6667, 0.4531], ["N", 0.8333, 1.0, 0.4531], ["N", 0.6667, 0.1667, 0.4531], ["N", 0.8333, 0.5, 0.4531], ["N", 0.0, 0.8333, 0.4531], ["N", 1.0, 0.3333, 0.4531], ["Ga", 0.1667, 0.6667, 0.4132], ["Ga", 0.3333, 1.0, 0.4132], ["Ga", 0.1667, 0.1667, 0.4132], ["Ga", 0.3333, 0.5, 0.4132], ["Ga", 0.5, 0.8333, 0.4132], ["Ga", 0.5, 0.3333, 0.4132], ["Ga", 0.6667, 0.6667, 0.4132], ["Ga", 0.8333, 1.0, 0.4132], ["Ga", 0.6667, 0.1667, 0.4132], ["Ga", 0.8333, 0.5, 0.4132], ["Ga", 0.0, 0.8333, 0.4132], ["Ga", 1.0, 0.3333, 0.4132], ["N", 0.0, 0.5, 0.4001], ["N", 0.1667, 0.8333, 0.4001], ["N", 0.0, 0.0, 0.4001], ["N", 0.1667, 0.3333, 0.4001], ["N", 0.3333, 0.6667, 0.4001], ["N", 0.3333, 0.1667, 0.4001], ["N", 0.5, 0.5, 0.4001], ["N", 0.6667, 0.8333, 0.4001], ["N", 0.5, 0.0, 0.4001], ["N", 0.6667, 0.3333, 0.4001], ["N", 0.8333, 0.6667, 0.4001], ["N", 0.8333, 0.1667, 0.4001], ["Ga", 0.0, 0.5, 0.3602], ["Ga", 0.1667, 0.8333, 0.3602], ["Ga", 0.0, 0.0, 0.3602], ["Ga", 0.1667, 0.3333, 0.3602], ["Ga", 0.3333, 0.6667, 0.3602], ["Ga", 0.3333, 0.1667, 0.3602], ["Ga", 0.5, 0.5, 0.3602], ["Ga", 0.6667, 0.8333, 0.3602], ["Ga", 0.5, 0.0, 0.3602], ["Ga", 0.6667, 0.3333, 0.3602], ["Ga", 0.8333, 0.6667, 0.3602], ["Ga", 0.8333, 0.1667, 0.3602], ["N", 0.1667, 0.6667, 0.3472], ["N", 0.3333, 1.0, 0.3472], ["N", 0.1667, 0.1667, 0.3472], ["N", 0.3333, 0.5, 0.3472], ["N", 0.5, 0.8333, 0.3472], ["N", 0.5, 0.3333, 0.3472], ["N", 0.6667, 0.6667, 0.3472], ["N", 0.8333, 1.0, 0.3472], ["N", 0.6667, 0.1667, 0.3472], ["N", 0.8333, 0.5, 0.3472], ["N", 0.0, 0.8333, 0.3472], ["N", 1.0, 0.3333, 0.3472], ["H", 0.3333, 1.0, 0.3264], ["H", 0.1667, 0.1667, 0.3264], ["H", 0.3333, 0.5, 0.3264], ["H", 0.5, 0.8333, 0.3264], ["H", 0.6667, 0.6667, 0.3264], ["H", 0.6667, 0.1667, 0.3264], ["H", 0.8333, 0.5, 0.3264], ["H", 0.0, 0.8333, 0.3264], ["H", 1.0, 0.3333, 0.3264], ["Ga", 0.9982, 0.5034, 0.9999], ["Ga", 0.1711, 0.8388, 0.9995], ["Ga", 0.0037, 0.009, 0.9988], ["Ga", 0.1649, 0.3369, 0.0007], ["Ga", 0.3361, 0.6718, 0.0071], ["Ga", 0.3338, 0.1683, 0.999], ["Ga", 0.5016, 0.5014, 0.0033], ["Ga", 0.6738, 0.8393, 0.9987], ["Ga", 0.5068, 0.008, 0.9987], ["Ga", 0.6648, 0.3372, 0.0027], ["Ga", 0.8347, 0.6695, 0.001], ["Ga", 0.839, 0.1754, 0.0006], ["N", 0.1675, 0.6706, 0.0129], ["N", 0.3371, 0.0031, 0.0124], ["N", 0.1697, 0.1724, 0.0127], ["N", 0.3331, 0.5028, 0.0133], ["N", 0.5051, 0.8387, 0.0123], ["N", 0.4965, 0.3326, 0.0149], ["N", 0.6677, 0.671, 0.0137], ["N", 0.8368, 0.0067, 0.0125], ["N", 0.6709, 0.1717, 0.0132], ["N", 0.834, 0.5031, 0.014], ["N", 0.0041, 0.8401, 0.0123], ["N", 0.0025, 0.3401, 0.0142], ["Ga", 0.1646, 0.6671, 0.0537], ["Ga", 0.334, 0.0008, 0.0525], ["Ga", 0.1672, 0.1668, 0.0527], ["Ga", 0.3328, 0.4984, 0.0541], ["Ga", 0.5032, 0.8364, 0.0533], ["Ga", 0.499, 0.332, 0.0539], ["Ga", 0.6676, 0.6679, 0.0533], ["Ga", 0.8345, 0.0011, 0.0526], ["Ga", 0.6675, 0.1672, 0.0531], ["Ga", 0.8335, 0.5005, 0.0535], ["Ga", 0.0007, 0.8348, 0.0526], ["Ga", 1.0, 0.3339, 0.0534], ["N", 0.0, 0.5, 0.066], ["N", 0.1667, 0.8333, 0.066], ["N", 0.0, 0.0, 0.066], ["N", 0.1667, 0.3333, 0.066], ["N", 0.3333, 0.6667, 0.066], ["N", 0.3333, 0.1667, 0.066], ["N", 0.5, 0.5, 0.066], ["N", 0.6667, 0.8333, 0.066], ["N", 0.5, 0.0, 0.066], ["N", 0.6667, 0.3333, 0.066], ["N", 0.8333, 0.6667, 0.066], ["N", 0.8333, 0.1667, 0.066], ["Ga", 0.0, 0.5, 0.1059], ["Ga", 0.1667, 0.8333, 0.1059], ["Ga", 0.0, 0.0, 0.1059], ["Ga", 0.1667, 0.3333, 0.1059], ["Ga", 0.3333, 0.6667, 0.1059], ["Ga", 0.3333, 0.1667, 0.1059], ["Ga", 0.5, 0.5, 0.1059], ["Ga", 0.6667, 0.8333, 0.1059], ["Ga", 0.5, 0.0, 0.1059], ["Ga", 0.6667, 0.3333, 0.1059], ["Ga", 0.8333, 0.6667, 0.1059], ["Ga", 0.8333, 0.1667, 0.1059], ["N", 0.1667, 0.6667, 0.1189], ["N", 0.3333, 1.0, 0.1189], ["N", 0.1667, 0.1667, 0.1189], ["N", 0.3333, 0.5, 0.1189], ["N", 0.5, 0.8333, 0.1189], ["N", 0.5, 0.3333, 0.1189], ["N", 0.6667, 0.6667, 0.1189], ["N", 0.8333, 1.0, 0.1189], ["N", 0.6667, 0.1667, 0.1189], ["N", 0.8333, 0.5, 0.1189], ["N", 0.0, 0.8333, 0.1189], ["N", 1.0, 0.3333, 0.1189], ["Ga", 0.1667, 0.6667, 0.1588], ["Ga", 0.3333, 1.0, 0.1588], ["Ga", 0.1667, 0.1667, 0.1588], ["Ga", 0.3333, 0.5, 0.1588], ["Ga", 0.5, 0.8333, 0.1588], ["Ga", 0.5, 0.3333, 0.1588], ["Ga", 0.6667, 0.6667, 0.1588], ["Ga", 0.8333, 1.0, 0.1588], ["Ga", 0.6667, 0.1667, 0.1588], ["Ga", 0.8333, 0.5, 0.1588], ["Ga", 0.0, 0.8333, 0.1588], ["Ga", 1.0, 0.3333, 0.1588], ["N", 0.0, 0.5, 0.1719], ["N", 0.1667, 0.8333, 0.1719], ["N", 0.0, 0.0, 0.1719], ["N", 0.1667, 0.3333, 0.1719], ["N", 0.3333, 0.6667, 0.1719], ["N", 0.3333, 0.1667, 0.1719], ["N", 0.5, 0.5, 0.1719], ["N", 0.6667, 0.8333, 0.1719], ["N", 0.5, 0.0, 0.1719], ["N", 0.6667, 0.3333, 0.1719], ["N", 0.8333, 0.6667, 0.1719], ["N", 0.8333, 0.1667, 0.1719], ["Ga", 0.0, 0.5, 0.2118], ["Ga", 0.1667, 0.8333, 0.2118], ["Ga", 0.0, 0.0, 0.2118], ["Ga", 0.1667, 0.3333, 0.2118], ["Ga", 0.3333, 0.6667, 0.2118], ["Ga", 0.3333, 0.1667, 0.2118], ["Ga", 0.5, 0.5, 0.2118], ["Ga", 0.6667, 0.8333, 0.2118], ["Ga", 0.5, 0.0, 0.2118], ["Ga", 0.6667, 0.3333, 0.2118], ["Ga", 0.8333, 0.6667, 0.2118], ["Ga", 0.8333, 0.1667, 0.2118], ["N", 0.1667, 0.6667, 0.2248], ["N", 0.3333, 1.0, 0.2248], ["N", 0.1667, 0.1667, 0.2248], ["N", 0.3333, 0.5, 0.2248], ["N", 0.5, 0.8333, 0.2248], ["N", 0.5, 0.3333, 0.2248], ["N", 0.6667, 0.6667, 0.2248], ["N", 0.8333, 1.0, 0.2248], ["N", 0.6667, 0.1667, 0.2248], ["N", 0.8333, 0.5, 0.2248], ["N", 0.0, 0.8333, 0.2248], ["N", 1.0, 0.3333, 0.2248], ["H", 0.3333, 1.0, 0.2456], ["H", 0.1667, 0.1667, 0.2456], ["H", 0.3333, 0.5, 0.2456], ["H", 0.5, 0.8333, 0.2456], ["H", 0.6667, 0.6667, 0.2456], ["H", 0.6667, 0.1667, 0.2456], ["H", 0.8333, 0.5, 0.2456], ["H", 0.0, 0.8333, 0.2456], ["H", 1.0, 0.3333, 0.2456], ["Zn", 0.162, 0.3333, 0.6792], ["O", 0.1787, 0.5054, 0.6564], ["Zn", 0.3722, 0.6057, 0.7852], ["Zn", 0.7743, 0.8629, 0.782], ["O", 0.6929, 0.8371, 0.9619], ["Si", 0.8422, 0.7038, 0.9018], ["Zn", 0.0949, 0.6483, 0.9378], ["O", 0.758, 0.0459, 0.6676], ["Si", 0.7654, 0.041, 0.8803], ["Zn", 0.9729, 0.0169, 0.6776], ["O", 0.1598, 0.4299, 0.8622], ["Zn", 0.6858, 0.1168, 0.9391], ["O", 0.9435, 0.008, 0.7151], ["Si", 0.0057, 0.35, 0.9502], ["Zn", 0.3147, 0.986, 0.674], ["O", 0.9263, 0.5835, 0.7895], ["O", 0.3115, 0.1382, 0.6067], ["O", 0.7485, 0.2823, 0.666], ["Si", 0.0846, 0.2974, 0.7818], ["O", 0.1404, 0.3396, 0.9629], ["O", 0.5052, 0.702, 0.6657], ["O", 0.9417, 0.8593, 0.9152], ["Zn", 0.8048, 0.4611, 0.9434], ["O", 0.9805, 0.6274, 0.6672], ["O", 0.5908, 0.9554, 0.8182], ["Zn", 0.9427, 0.3047, 0.84], ["Zn", 0.393, 0.9526, 0.7294], ["O", 0.2364, 0.9042, 0.7072], ["Zn", 0.5354, 0.681, 0.6271], ["Zn", 0.6242, 0.2165, 0.7383], ["O", 0.1596, 0.7094, 0.9031], ["O", 0.7132, 0.2766, 0.9173], ["O", 0.9843, 0.2018, 0.7575], ["O", 0.4465, 0.2351, 0.878], ["Zn", 0.4777, 0.1386, 0.621], ["N", 0.9917, 0.4906, 0.9615], ["O", 0.0259, 0.37, 0.9175], ["O", 0.5271, 0.5288, 0.6073], ["Si", 0.4941, 0.3418, 0.9525], ["O", 0.1843, 0.6027, 0.7086], ["Si", 0.2023, 0.128, 0.8156], ["Zn", 0.6844, 0.8495, 0.6786], ["O", 0.3221, 0.4098, 0.7042], ["N", 0.8924, 0.649, 0.721], ["N", 0.1624, 0.3495, 0.6086], ["O", 0.3654, 0.2465, 0.8076], ["Zn", 0.6712, 0.9995, 0.6262], ["Zn", 0.1338, 0.6021, 0.8641], ["Zn", 0.2445, 0.4776, 0.9031], ["Zn", 0.8166, 0.3302, 0.6254], ["N", 0.4541, 0.6192, 0.82], ["Zn", 0.2665, 0.513, 0.7308], ["Zn", 0.8092, 0.8343, 0.8464], ["Zn", 0.2749, 0.9315, 0.84], ["O", 0.6325, 0.4895, 0.6673], ["Zn", 0.8755, 0.374, 0.8953], ["Zn", 0.8675, 0.8087, 0.7274], ["Zn", 0.0116, 0.1778, 0.6232], ["Zn", 0.6271, 0.4611, 0.6269], ["Zn", 0.8306, 0.5402, 0.7527], ["N", 0.8012, 0.7695, 0.8114], ["Zn", 0.5468, 0.1438, 0.8919], ["N", 0.6966, 0.843, 0.6121], ["O", 0.7158, 0.8771, 0.8727], ["O", 0.4846, 0.8505, 0.7143], ["O", 0.9499, 0.8879, 0.7633], ["Zn", 0.3498, 0.7155, 0.6849], ["O", 0.9184, 0.1497, 0.8659], ["N", 0.2451, 0.2915, 0.9059], ["O", 0.9795, 0.9871, 0.6099], ["O", 0.3513, 0.4311, 0.6465], ["N", 0.4828, 0.9606, 0.6123], ["Zn", 0.0087, 0.8401, 0.9499], ["O", 0.4962, 0.4836, 0.9654], ["Zn", 0.084, 0.718, 0.71], ["Zn", 0.6191, 0.6065, 0.8173], ["O", 0.3325, 0.6565, 0.6143], ["Si", 0.2492, 0.4794, 0.6301], ["O", 0.6377, 0.3517, 0.9653], ["O", 0.8646, 0.2068, 0.9625], ["O", 0.4024, 0.1587, 0.6572], ["O", 0.8354, 0.1677, 0.611], ["O", 0.5169, 0.3806, 0.9208], ["O", 0.6569, 0.4526, 0.8279], ["N", 0.3017, 0.7925, 0.8582], ["Zn", 0.0903, 0.5706, 0.7937], ["Zn", 0.0314, 0.4945, 0.6794], ["O", 0.5227, 0.0221, 0.9619], ["O", 0.5091, 0.2354, 0.7114], ["O", 0.4494, 0.6508, 0.7483], ["N", 0.6464, 0.3147, 0.6116], ["Zn", 0.4283, 0.775, 0.8319], ["Zn", 0.8147, 0.5396, 0.8513], ["Zn", 0.4781, 0.5204, 0.6782], ["Zn", 0.3364, 0.4927, 0.8463], ["Zn", 0.3678, 0.2766, 0.7193], ["O", 0.7767, 0.0455, 0.9139], ["Zn", 0.8075, 0.5867, 0.6859], ["O", 0.8567, 0.7099, 0.8687], ["O", 0.979, 0.4955, 0.6107], ["O", 0.8564, 0.7066, 0.6118], ["Zn", 0.1163, 0.2169, 0.8745], ["O", 0.3967, 0.9545, 0.9081], ["O", 0.0209, 0.0243, 0.9606], ["Zn", 0.0055, 0.6606, 0.6289], ["O", 0.2696, 0.1811, 0.75], ["O", 0.2166, 0.4346, 0.7678], ["Zn", 0.4855, 0.2805, 0.8394], ["N", 0.3818, 0.6801, 0.9029], ["O", 0.179, 0.1349, 0.8476], ["Zn", 0.4131, 0.1908, 0.7737], ["N", 0.4594, 0.0451, 0.7638], ["N", 0.3487, 0.1841, 0.9598], ["Si", 0.3267, 0.7951, 0.8942], ["O", 0.6781, 0.3632, 0.7647], ["O", 0.8771, 0.5845, 0.9125], ["Zn", 0.2925, 0.9104, 0.7859], ["O", 0.6696, 0.7617, 0.7141], ["O", 0.1904, 0.8007, 0.6102], ["O", 0.9332, 0.4651, 0.8603], ["Zn", 0.2856, 0.2331, 0.6357], ["Zn", 0.5786, 0.288, 0.6754], ["Zn", 0.5528, 0.7001, 0.8918], ["O", 0.9697, 0.2964, 0.6874], ["O", 0.6847, 0.666, 0.9111], ["O", 0.7365, 0.1608, 0.7153], ["O", 0.1768, 0.8382, 0.9609], ["Si", 0.5682, 0.7942, 0.7339], ["O", 0.1087, 0.182, 0.7988], ["Zn", 0.3557, 0.0066, 0.9443], ["O", 0.8366, 0.6677, 0.9637], ["Si", 0.8453, 0.8449, 0.623], ["Zn", 0.9835, 0.8065, 0.7977], ["Si", 0.8005, 0.1931, 0.6843], ["O", 0.8496, 0.8468, 0.6566], ["O", 0.2738, 0.727, 0.7931], ["O", 0.3207, 0.8245, 0.6564], ["Si", 0.6177, 0.095, 0.8356], ["N", 0.1751, 0.9575, 0.8088], ["N", 0.6515, 0.0878, 0.8689], ["Zn", 0.7526, 0.3891, 0.8011], ["Zn", 0.5801, 0.9849, 0.7796], ["Si", 0.4124, 0.3443, 0.8942], ["O", 0.4613, 0.4794, 0.8742], ["Zn", 0.1891, 0.1975, 0.9412], ["Zn", 0.8261, 0.0738, 0.7362], ["N", 0.676, 0.9167, 0.7575], ["O", 0.0301, 0.3735, 0.8037], ["Zn", 0.0753, 0.0724, 0.7493], ["O", 0.7486, 0.2349, 0.8215], ["Zn", 0.6573, 0.6566, 0.9496], ["Zn", 0.8477, 0.9541, 0.9363], ["O", 0.1076, 0.1664, 0.6572], ["O", 0.4721, 0.0976, 0.8327], ["Si", 0.334, 0.8158, 0.6238]]}, "structure_after_r2scan": {"lattice_angstrom": [[9.567, 5.524, 0.0], [-9.567, 5.524, 0.0], [0.0, 0.0, 49.051]], "sites_fractional": [["Ga", 0.9955, 0.4952, 0.5733], ["Ga", 0.1719, 0.8321, 0.572], ["Ga", 0.0017, 0.0003, 0.5712], ["Ga", 0.166, 0.336, 0.5714], ["Ga", 0.3326, 0.6609, 0.5704], ["Ga", 0.33, 0.1661, 0.5708], ["Ga", 0.5043, 0.5013, 0.5704], ["Ga", 0.6715, 0.8335, 0.5726], ["Ga", 0.4988, 0.9936, 0.5729], ["Ga", 0.661, 0.3298, 0.5734], ["Ga", 0.8351, 0.6679, 0.572], ["Ga", 0.8332, 0.1668, 0.572], ["N", 0.1658, 0.6617, 0.5593], ["N", 0.3348, 0.9976, 0.5588], ["N", 0.1635, 0.1671, 0.5584], ["N", 0.3358, 0.4997, 0.5582], ["N", 0.5009, 0.8279, 0.5594], ["N", 0.4978, 0.3321, 0.5581], ["N", 0.6726, 0.67, 0.5581], ["N", 0.8349, 0.0012, 0.5587], ["N", 0.6639, 0.1621, 0.5596], ["N", 0.8304, 0.4996, 0.5596], ["N", 0.0054, 0.8336, 0.5596], ["N", 0.9963, 0.3327, 0.5583], ["Ga", 0.1659, 0.6654, 0.5193], ["Ga", 0.3339, 0.9997, 0.5192], ["Ga", 0.1662, 0.1669, 0.5189], ["Ga", 0.3336, 0.4998, 0.5186], ["Ga", 0.5007, 0.8331, 0.5193], ["Ga", 0.5002, 0.3332, 0.519], ["Ga", 0.668, 0.6677, 0.5189], ["Ga", 0.8334, 0.0006, 0.5192], ["Ga", 0.6663, 0.1662, 0.5197], ["Ga", 0.8326, 0.4998, 0.5197], ["Ga", 0.0008, 0.8333, 0.5193], ["Ga", 0.999, 0.3333, 0.5191], ["N", 0.0, 0.5, 0.506], ["N", 0.1667, 0.8333, 0.506], ["N", 0.0, 0.0, 0.506], ["N", 0.1667, 0.3333, 0.506], ["N", 0.3333, 0.6667, 0.506], ["N", 0.3333, 0.1667, 0.506], ["N", 0.5, 0.5, 0.506], ["N", 0.6667, 0.8333, 0.506], ["N", 0.5, 0.0, 0.506], ["N", 0.6667, 0.3333, 0.506], ["N", 0.8333, 0.6667, 0.506], ["N", 0.8333, 0.1667, 0.506], ["Ga", 0.0, 0.5, 0.4661], ["Ga", 0.1667, 0.8333, 0.4661], ["Ga", 0.0, 0.0, 0.4661], ["Ga", 0.1667, 0.3333, 0.4661], ["Ga", 0.3333, 0.6667, 0.4661], ["Ga", 0.3333, 0.1667, 0.4661], ["Ga", 0.5, 0.5, 0.4661], ["Ga", 0.6667, 0.8333, 0.4661], ["Ga", 0.5, 0.0, 0.4661], ["Ga", 0.6667, 0.3333, 0.4661], ["Ga", 0.8333, 0.6667, 0.4661], ["Ga", 0.8333, 0.1667, 0.4661], ["N", 0.1667, 0.6667, 0.4531], ["N", 0.3333, 1.0, 0.4531], ["N", 0.1667, 0.1667, 0.4531], ["N", 0.3333, 0.5, 0.4531], ["N", 0.5, 0.8333, 0.4531], ["N", 0.5, 0.3333, 0.4531], ["N", 0.6667, 0.6667, 0.4531], ["N", 0.8333, 1.0, 0.4531], ["N", 0.6667, 0.1667, 0.4531], ["N", 0.8333, 0.5, 0.4531], ["N", 0.0, 0.8333, 0.4531], ["N", 1.0, 0.3333, 0.4531], ["Ga", 0.1667, 0.6667, 0.4132], ["Ga", 0.3333, 1.0, 0.4132], ["Ga", 0.1667, 0.1667, 0.4132], ["Ga", 0.3333, 0.5, 0.4132], ["Ga", 0.5, 0.8333, 0.4132], ["Ga", 0.5, 0.3333, 0.4132], ["Ga", 0.6667, 0.6667, 0.4132], ["Ga", 0.8333, 1.0, 0.4132], ["Ga", 0.6667, 0.1667, 0.4132], ["Ga", 0.8333, 0.5, 0.4132], ["Ga", 0.0, 0.8333, 0.4132], ["Ga", 1.0, 0.3333, 0.4132], ["N", 0.0, 0.5, 0.4001], ["N", 0.1667, 0.8333, 0.4001], ["N", 0.0, 0.0, 0.4001], ["N", 0.1667, 0.3333, 0.4001], ["N", 0.3333, 0.6667, 0.4001], ["N", 0.3333, 0.1667, 0.4001], ["N", 0.5, 0.5, 0.4001], ["N", 0.6667, 0.8333, 0.4001], ["N", 0.5, 0.0, 0.4001], ["N", 0.6667, 0.3333, 0.4001], ["N", 0.8333, 0.6667, 0.4001], ["N", 0.8333, 0.1667, 0.4001], ["Ga", 0.0, 0.5, 0.3602], ["Ga", 0.1667, 0.8333, 0.3602], ["Ga", 0.0, 0.0, 0.3602], ["Ga", 0.1667, 0.3333, 0.3602], ["Ga", 0.3333, 0.6667, 0.3602], ["Ga", 0.3333, 0.1667, 0.3602], ["Ga", 0.5, 0.5, 0.3602], ["Ga", 0.6667, 0.8333, 0.3602], ["Ga", 0.5, 0.0, 0.3602], ["Ga", 0.6667, 0.3333, 0.3602], ["Ga", 0.8333, 0.6667, 0.3602], ["Ga", 0.8333, 0.1667, 0.3602], ["N", 0.1667, 0.6667, 0.3472], ["N", 0.3333, 1.0, 0.3472], ["N", 0.1667, 0.1667, 0.3472], ["N", 0.3333, 0.5, 0.3472], ["N", 0.5, 0.8333, 0.3472], ["N", 0.5, 0.3333, 0.3472], ["N", 0.6667, 0.6667, 0.3472], ["N", 0.8333, 1.0, 0.3472], ["N", 0.6667, 0.1667, 0.3472], ["N", 0.8333, 0.5, 0.3472], ["N", 0.0, 0.8333, 0.3472], ["N", 1.0, 0.3333, 0.3472], ["H", 0.3333, 1.0, 0.3264], ["H", 0.1667, 0.1667, 0.3264], ["H", 0.3333, 0.5, 0.3264], ["H", 0.5, 0.8333, 0.3264], ["H", 0.6667, 0.6667, 0.3264], ["H", 0.6667, 0.1667, 0.3264], ["H", 0.8333, 0.5, 0.3264], ["H", 0.0, 0.8333, 0.3264], ["H", 1.0, 0.3333, 0.3264], ["Ga", 0.9944, 0.4986, 0.9987], ["Ga", 0.1682, 0.8353, 0.999], ["Ga", 0.0019, 0.0057, 0.9986], ["Ga", 0.1628, 0.3335, 0.0006], ["Ga", 0.3341, 0.6694, 0.0061], ["Ga", 0.3321, 0.1648, 0.9987], ["Ga", 0.4998, 0.4979, 0.0026], ["Ga", 0.6709, 0.8355, 0.9986], ["Ga", 0.5039, 0.0047, 0.9988], ["Ga", 0.6647, 0.3357, 0.0017], ["Ga", 0.8336, 0.6689, 0.0011], ["Ga", 0.8364, 0.1707, 0.0002], ["N", 0.1645, 0.6665, 0.0124], ["N", 0.3346, 0.9997, 0.0126], ["N", 0.1683, 0.1697, 0.0128], ["N", 0.3318, 0.5005, 0.013], ["N", 0.5029, 0.8361, 0.0125], ["N", 0.4963, 0.3303, 0.0146], ["N", 0.6645, 0.6674, 0.0138], ["N", 0.8348, 0.0031, 0.0126], ["N", 0.6695, 0.1699, 0.0129], ["N", 0.8327, 0.5013, 0.0137], ["N", 0.0036, 0.8389, 0.0128], ["N", 0.9999, 0.3366, 0.0141], ["Ga", 0.1642, 0.6666, 0.0531], ["Ga", 0.3335, 0.0003, 0.0523], ["Ga", 0.1669, 0.1664, 0.0525], ["Ga", 0.3327, 0.4984, 0.0537], ["Ga", 0.5026, 0.8358, 0.0531], ["Ga", 0.4991, 0.3319, 0.0536], ["Ga", 0.667, 0.6674, 0.0531], ["Ga", 0.8342, 0.0007, 0.0524], ["Ga", 0.6674, 0.1672, 0.0527], ["Ga", 0.8333, 0.5001, 0.053], ["Ga", 0.0008, 0.8348, 0.0525], ["Ga", 0.9995, 0.3337, 0.0531], ["N", 0.0, 0.5, 0.066], ["N", 0.1667, 0.8333, 0.066], ["N", 0.0, 0.0, 0.066], ["N", 0.1667, 0.3333, 0.066], ["N", 0.3333, 0.6667, 0.066], ["N", 0.3333, 0.1667, 0.066], ["N", 0.5, 0.5, 0.066], ["N", 0.6667, 0.8333, 0.066], ["N", 0.5, 0.0, 0.066], ["N", 0.6667, 0.3333, 0.066], ["N", 0.8333, 0.6667, 0.066], ["N", 0.8333, 0.1667, 0.066], ["Ga", 0.0, 0.5, 0.1059], ["Ga", 0.1667, 0.8333, 0.1059], ["Ga", 0.0, 0.0, 0.1059], ["Ga", 0.1667, 0.3333, 0.1059], ["Ga", 0.3333, 0.6667, 0.1059], ["Ga", 0.3333, 0.1667, 0.1059], ["Ga", 0.5, 0.5, 0.1059], ["Ga", 0.6667, 0.8333, 0.1059], ["Ga", 0.5, 0.0, 0.1059], ["Ga", 0.6667, 0.3333, 0.1059], ["Ga", 0.8333, 0.6667, 0.1059], ["Ga", 0.8333, 0.1667, 0.1059], ["N", 0.1667, 0.6667, 0.1189], ["N", 0.3333, 1.0, 0.1189], ["N", 0.1667, 0.1667, 0.1189], ["N", 0.3333, 0.5, 0.1189], ["N", 0.5, 0.8333, 0.1189], ["N", 0.5, 0.3333, 0.1189], ["N", 0.6667, 0.6667, 0.1189], ["N", 0.8333, 1.0, 0.1189], ["N", 0.6667, 0.1667, 0.1189], ["N", 0.8333, 0.5, 0.1189], ["N", 0.0, 0.8333, 0.1189], ["N", 1.0, 0.3333, 0.1189], ["Ga", 0.1667, 0.6667, 0.1588], ["Ga", 0.3333, 1.0, 0.1588], ["Ga", 0.1667, 0.1667, 0.1588], ["Ga", 0.3333, 0.5, 0.1588], ["Ga", 0.5, 0.8333, 0.1588], ["Ga", 0.5, 0.3333, 0.1588], ["Ga", 0.6667, 0.6667, 0.1588], ["Ga", 0.8333, 1.0, 0.1588], ["Ga", 0.6667, 0.1667, 0.1588], ["Ga", 0.8333, 0.5, 0.1588], ["Ga", 0.0, 0.8333, 0.1588], ["Ga", 1.0, 0.3333, 0.1588], ["N", 0.0, 0.5, 0.1719], ["N", 0.1667, 0.8333, 0.1719], ["N", 0.0, 0.0, 0.1719], ["N", 0.1667, 0.3333, 0.1719], ["N", 0.3333, 0.6667, 0.1719], ["N", 0.3333, 0.1667, 0.1719], ["N", 0.5, 0.5, 0.1719], ["N", 0.6667, 0.8333, 0.1719], ["N", 0.5, 0.0, 0.1719], ["N", 0.6667, 0.3333, 0.1719], ["N", 0.8333, 0.6667, 0.1719], ["N", 0.8333, 0.1667, 0.1719], ["Ga", 0.0, 0.5, 0.2118], ["Ga", 0.1667, 0.8333, 0.2118], ["Ga", 0.0, 0.0, 0.2118], ["Ga", 0.1667, 0.3333, 0.2118], ["Ga", 0.3333, 0.6667, 0.2118], ["Ga", 0.3333, 0.1667, 0.2118], ["Ga", 0.5, 0.5, 0.2118], ["Ga", 0.6667, 0.8333, 0.2118], ["Ga", 0.5, 0.0, 0.2118], ["Ga", 0.6667, 0.3333, 0.2118], ["Ga", 0.8333, 0.6667, 0.2118], ["Ga", 0.8333, 0.1667, 0.2118], ["N", 0.1667, 0.6667, 0.2248], ["N", 0.3333, 1.0, 0.2248], ["N", 0.1667, 0.1667, 0.2248], ["N", 0.3333, 0.5, 0.2248], ["N", 0.5, 0.8333, 0.2248], ["N", 0.5, 0.3333, 0.2248], ["N", 0.6667, 0.6667, 0.2248], ["N", 0.8333, 1.0, 0.2248], ["N", 0.6667, 0.1667, 0.2248], ["N", 0.8333, 0.5, 0.2248], ["N", 0.0, 0.8333, 0.2248], ["N", 1.0, 0.3333, 0.2248], ["H", 0.3333, 1.0, 0.2456], ["H", 0.1667, 0.1667, 0.2456], ["H", 0.3333, 0.5, 0.2456], ["H", 0.5, 0.8333, 0.2456], ["H", 0.6667, 0.6667, 0.2456], ["H", 0.6667, 0.1667, 0.2456], ["H", 0.8333, 0.5, 0.2456], ["H", 0.0, 0.8333, 0.2456], ["H", 1.0, 0.3333, 0.2456], ["Zn", 0.1556, 0.3284, 0.6799], ["O", 0.1805, 0.5059, 0.6567], ["Zn", 0.3672, 0.5862, 0.7851], ["Zn", 0.7615, 0.8448, 0.7822], ["O", 0.6822, 0.8308, 0.9619], ["Si", 0.8373, 0.6969, 0.9023], ["Zn", 0.0674, 0.6295, 0.9353], ["O", 0.7478, 0.0386, 0.667], ["Si", 0.7486, 0.0176, 0.8803], ["Zn", 0.973, 0.0118, 0.6778], ["O", 0.1483, 0.4079, 0.8621], ["Zn", 0.6734, 0.0958, 0.9389], ["O", 0.9286, 0.9907, 0.7144], ["Si", 0.0008, 0.3371, 0.9502], ["Zn", 0.3114, 0.9806, 0.6751], ["O", 0.9232, 0.5712, 0.7897], ["O", 0.3117, 0.1394, 0.607], ["O", 0.7388, 0.2744, 0.6656], ["Si", 0.0753, 0.2796, 0.781], ["O", 0.1369, 0.3311, 0.9632], ["O", 0.5024, 0.6987, 0.6652], ["O", 0.9356, 0.8557, 0.9145], ["Zn", 0.7891, 0.4223, 0.9377], ["O", 0.9723, 0.619, 0.6665], ["O", 0.5802, 0.9334, 0.8175], ["Zn", 0.9324, 0.2883, 0.8381], ["Zn", 0.3828, 0.9328, 0.7302], ["O", 0.2303, 0.8922, 0.7073], ["Zn", 0.537, 0.6807, 0.6274], ["Zn", 0.6094, 0.2008, 0.7393], ["O", 0.1488, 0.6944, 0.9021], ["O", 0.7082, 0.2528, 0.9148], ["O", 0.976, 0.1905, 0.756], ["O", 0.4331, 0.216, 0.8772], ["Zn", 0.4768, 0.1349, 0.6216], ["N", 0.9809, 0.4749, 0.9606], ["O", 0.0218, 0.349, 0.9177], ["O", 0.5261, 0.5289, 0.6069], ["Si", 0.4905, 0.3328, 0.952], ["O", 0.1757, 0.5925, 0.7086], ["Si", 0.1781, 0.1016, 0.8163], ["Zn", 0.6814, 0.8452, 0.6794], ["O", 0.3153, 0.4042, 0.7042], ["N", 0.8846, 0.635, 0.7207], ["N", 0.1567, 0.3512, 0.6084], ["O", 0.3421, 0.2234, 0.8094], ["Zn", 0.6692, 0.9972, 0.6268], ["Zn", 0.1204, 0.5808, 0.8647], ["Zn", 0.2395, 0.4632, 0.9033], ["Zn", 0.8126, 0.3288, 0.6259], ["N", 0.4441, 0.598, 0.8201], ["Zn", 0.255, 0.5035, 0.7314], ["Zn", 0.8071, 0.8158, 0.8459], ["Zn", 0.2608, 0.9092, 0.8395], ["O", 0.6249, 0.4833, 0.6673], ["Zn", 0.8701, 0.3058, 0.8915], ["Zn", 0.8534, 0.7908, 0.7275], ["Zn", 0.0094, 0.1786, 0.6239], ["Zn", 0.6158, 0.4524, 0.6276], ["Zn", 0.8297, 0.527, 0.7526], ["N", 0.7898, 0.7491, 0.8108], ["Zn", 0.5303, 0.1213, 0.8906], ["N", 0.696, 0.8426, 0.6116], ["O", 0.7127, 0.8605, 0.8718], ["O", 0.4752, 0.8348, 0.7141], ["O", 0.9362, 0.8692, 0.7629], ["Zn", 0.3414, 0.7048, 0.6844], ["O", 0.9037, 0.148, 0.8695], ["N", 0.2404, 0.2781, 0.9056], ["O", 0.9788, 0.9884, 0.6097], ["O", 0.3496, 0.4261, 0.6463], ["N", 0.4809, 0.958, 0.6122], ["Zn", 0.0062, 0.8368, 0.9491], ["O", 0.4945, 0.4755, 0.9649], ["Zn", 0.0762, 0.7085, 0.7107], ["Zn", 0.6102, 0.5861, 0.8184], ["O", 0.3314, 0.6554, 0.614], ["Si", 0.2487, 0.4767, 0.6304], ["O", 0.6354, 0.3432, 0.9643], ["O", 0.859, 0.1924, 0.9621], ["O", 0.3998, 0.1513, 0.6577], ["O", 0.8329, 0.1667, 0.6109], ["O", 0.5131, 0.3645, 0.9201], ["O", 0.649, 0.4313, 0.8286], ["N", 0.2904, 0.7723, 0.8577], ["Zn", 0.0848, 0.5547, 0.7939], ["Zn", 0.0266, 0.4898, 0.679], ["O", 0.5139, 0.0127, 0.9621], ["O", 0.5055, 0.2394, 0.7127], ["O", 0.4403, 0.635, 0.7482], ["N", 0.6426, 0.3123, 0.6113], ["Zn", 0.4177, 0.7533, 0.8319], ["Zn", 0.8018, 0.515, 0.8535], ["Zn", 0.4739, 0.5184, 0.6791], ["Zn", 0.325, 0.4729, 0.8462], ["Zn", 0.3592, 0.2723, 0.7208], ["O", 0.7555, 0.0192, 0.9138], ["Zn", 0.7995, 0.5751, 0.6859], ["O", 0.8501, 0.6912, 0.8693], ["O", 0.9732, 0.4942, 0.6104], ["O", 0.8579, 0.7094, 0.6111], ["Zn", 0.1063, 0.2018, 0.8749], ["O", 0.3853, 0.9377, 0.908], ["O", 0.0164, 0.019, 0.9606], ["Zn", 0.002, 0.6598, 0.6288], ["O", 0.254, 0.1614, 0.7494], ["O", 0.2108, 0.4154, 0.7674], ["Zn", 0.4761, 0.2598, 0.8384], ["N", 0.3734, 0.6646, 0.9026], ["O", 0.1363, 0.0963, 0.8476], ["Zn", 0.3811, 0.1573, 0.7754], ["N", 0.4488, 0.0308, 0.7638], ["N", 0.3453, 0.1765, 0.9598], ["Si", 0.3163, 0.7776, 0.8938], ["O", 0.6858, 0.3507, 0.7646], ["O", 0.877, 0.5869, 0.9158], ["Zn", 0.2809, 0.8883, 0.786], ["O", 0.6568, 0.7429, 0.7134], ["O", 0.1891, 0.7996, 0.61], ["O", 0.9206, 0.4403, 0.8609], ["Zn", 0.2841, 0.2255, 0.6375], ["Zn", 0.5734, 0.2841, 0.6769], ["Zn", 0.5429, 0.6806, 0.891], ["O", 0.9616, 0.2899, 0.6856], ["O", 0.6783, 0.6551, 0.9112], ["O", 0.7277, 0.1514, 0.7147], ["O", 0.1705, 0.8314, 0.9608], ["Si", 0.5585, 0.778, 0.7338], ["O", 0.0904, 0.1584, 0.7979], ["Zn", 0.3467, 0.9932, 0.9437], ["O", 0.8354, 0.6779, 0.9646], ["Si", 0.8447, 0.8454, 0.6227], ["Zn", 0.9703, 0.7818, 0.7971], ["Si", 0.7917, 0.1858, 0.6839], ["O", 0.8475, 0.8455, 0.6561], ["O", 0.2676, 0.7087, 0.7918], ["O", 0.3179, 0.8204, 0.6564], ["Si", 0.6055, 0.0723, 0.8347], ["N", 0.1618, 0.9369, 0.8083], ["N", 0.6338, 0.0613, 0.8682], ["Zn", 0.7466, 0.3729, 0.8015], ["Zn", 0.5686, 0.9678, 0.7793], ["Si", 0.4061, 0.329, 0.8938], ["O", 0.4567, 0.4651, 0.8741], ["Zn", 0.1852, 0.1883, 0.9411], ["Zn", 0.8138, 0.0601, 0.7361], ["N", 0.6665, 0.9013, 0.757], ["O", 0.0216, 0.3568, 0.8027], ["Zn", 0.0596, 0.0528, 0.7491], ["O", 0.7385, 0.2121, 0.8209], ["Zn", 0.6561, 0.6519, 0.9496], ["Zn", 0.8408, 0.9436, 0.9366], ["O", 0.1046, 0.163, 0.6574], ["O", 0.4611, 0.0771, 0.8313], ["Si", 0.3321, 0.8139, 0.6239]]}, "definitions": "The barrier for holes is the channel's valence edge less the insulator's, and that for electrons is the insulator's conduction edge less the channel's. By our own rule, the glass's valence edge passes over one filled level for every 20 anions, which in oxides usually puts it 0.2 to 0.7 eV under the highest, and with nitrogen can put it further. Its conduction edge passes over up to as many empty levels that are spread over fewer than ten atoms.", "run_times": ["r²SCAN and HSE06 on the channel's crystal (4 atoms): 11 s on 16 vCPUs (Intel Xeon).", "melt, quench and vibrations of the glass with PET-MAD, 6 runs (136 atoms): 2,108 to 3,114 s each on 4 vCPUs (AMD EPYC, Intel Xeon).", "r²SCAN relaxation of the glass in the DFT code, 6 runs (136 atoms): 397 to 1,046 s each on 16 vCPUs (AMD EPYC, Intel Xeon).", "levels of the glass in the DFT code, once with HSE06 and twice with dielectric-dependent PBE0, 6 runs (136 atoms): 532 to 1,501 s each on 16 vCPUs (AMD EPYC, Intel Xeon).", "melt and quench of the insulator on the channel with PET-MAD, 10 runs (323 atoms): 772 to 1,917 s each on 16 vCPUs (AMD EPYC, Intel Xeon).", "r²SCAN relaxation of the stack in the DFT code, 10 runs (413 atoms): 379 to 1,086 s each on 16 vCPUs (AMD EPYC, Intel Xeon)."]}